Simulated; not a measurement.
{"formula": "Mg2Pd3Au3", "space_group": "Pmmm", "property": "Mössbauer parameters", "of": {"nucleus": "197Au"}, "method": {"name": "r²SCAN", "program": "dft", "known_error": "Those of linear gold(I) were 11 to 38% too small, and those of square-planar gold(III) up to 1.9 mm/s off, most of all where the measured one is near zero."}, "notes": ["Spin–orbit coupling is left out, which can move the gradients at and beside Au. In our tests it moved some heavy elements' by next to nothing, and Bi's in Bi₂Se₃ by over half."], "structure": {"cell": {"a": 4.018, "b": 4.077, "c": 7.845}, "sites": [["Mg", "2q", 0, 0, 0.2413], ["Pd", "1b", 0.5, 0, 0], ["Pd", "1d", 0.5, 0, 0.5], ["Pd", "1e", 0, 0.5, 0], ["Au", "1g", 0, 0.5, 0.5], ["Au", "2t", 0.5, 0.5, 0.2455]], "relaxed_in": "r²SCAN", "starting_structure": "a calculated one from the Alexandria database"}, "values": {"sites": {"Au1": {"isomer_shift_mm_per_s": null, "quadrupole_splitting_mm_per_s": -1.39, "Vzz_1e21_V_per_m2": -12.6, "asymmetry": 0.47, "Vzz_axis": "along a"}, "Au2": {"isomer_shift_mm_per_s": null, "quadrupole_splitting_mm_per_s": -1.27, "Vzz_1e21_V_per_m2": -11.7, "asymmetry": 0.39, "Vzz_axis": "along c"}}}, "ground_state": {"method": "r²SCAN", "program": "dft", "energy_above_hull_meV_per_atom": 0, "magnetic_order": "none"}, "notes_on_the_results": {"notes": ["The parameters are for atoms at rest. Velocities are for the γ ray of 77.3 keV. The splitting has the sign of eQVzz, for the ground level's tabulated quadrupole moment Q of +547 mb (Stone, IAEA, INDC(NDS)-0833, 2021). A site's number counts its element's sites in the structure's order.", "At Au1 the isomer shift comes out as +1.72 mm/s.", "At Au2 the isomer shift comes out as +2.05 mm/s.", "By Löwdin's projections in the DFT code, Au1's d orbitals hold 9.77 electrons, and dxy + dx²−y² − (dxz + dyz)/2 − dz² is +0.02, with z along the axis of Vzz; Au2's d orbitals hold 9.77 electrons, and dxy + dx²−y² − (dxz + dyz)/2 − dz² is +0.02, with z along the axis of Vzz. These counts move charge from anions to cations, so they compare only between sites with like neighbours, and to about 0.03 electron. A positive imbalance makes Vzz more positive, but uneven p orbitals, which aren't counted, often outweigh it.", "The isomer shift is against a source in Pt, from the density at the nucleus by a straight line that is fitted to the measured shifts of 12 sites. It misses those by nearly a fifth of their range, so the shift isn't given as a value."]}, "run_times": {"this_property": ["r²SCAN single point with electric field gradients (8 atoms, 3,060 k-points): 92 s on 4 vCPUs (Intel Xeon).", "r²SCAN single point with electric field gradients on a coarser k-mesh as a check (8 atoms, 1,452 k-points): 70 s on 4 vCPUs (Intel Xeon).", "r²SCAN single point (8 atoms, 700 k-points): 42 s on 4 vCPUs (AMD EPYC).", "Together these used 14 vCPU-minutes."]}}